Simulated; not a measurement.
{"formula": "NbN", "space_group": "P-6m2", "property": "dilute substitutional solute", "of": {"solute": "P"}, "method": {"name": "r²SCAN supercell, relaxed in a fixed cell and corrected for its strain", "program": "dft", "known_error": "In pure non-magnetic metals, plain r²SCAN missed 22 measured heats of solution by 0.13 eV on average and up to 0.5, 32 changes of volume by 0.6 Å³ and up to 3.8, with transition metals' the worst, and 18 bindings with a vacancy by 0.07 eV and up to 0.2, and all three heats at saturation were 0.3 to 0.7 eV too high; no compound was checked."}, "notes": ["One atom of P took the place of one of N or Nb in a supercell of 64 atoms that repeats every 9.7 Å, and the atoms were relaxed in the fixed cell. Each of two unlike sites was calculated.", "No site between the atoms was calculated. Each relaxation kept its starting symmetry, so a lower form with less would have been missed. Zero-point motion and the entropy of vibrations are left out.", "The remaining notes are on the crystal's structure and ground state.", "A real form can lie above another if it is made at high pressure or temperature. DFT can also misrank two forms, as r²SCAN puts rutile above anatase, and hcp Co above bcc."], "caution": "Some of these results are doubtful; see the notes after them.", "values": {"replaces": "N", "heat_of_solution_from_its_element_eV": 0.8, "chemical_potential_of_the_replaced_atom_for_that_heat_from_its_element_eV": -2.17, "heat_of_solution_at_saturation_eV": 2.52, "change_of_volume_Å3_per_solute_atom": 10.5}, "structure": {"cell": {"a": 2.953, "c": 2.877}, "sites": [["Nb", "1a", 0, 0, 0], ["N", "1d", "1/3", "2/3", 0.5]], "relaxed_in": "r²SCAN", "starting_structure": "a calculated one from the Materials Project"}, "ground_state": {"method": "r²SCAN", "program": "dft", "energy_above_hull_meV_per_atom": 6, "magnetic_order": "none"}, "notes_on_the_results": {"notes": ["Its heat of solution on N is 0.80 eV, counted from black P (space group Cmce; measured enthalpies usually start from red P or else from white P, which lies higher). That is for the growth of the host that favours the solute most, with a chemical potential, counted from the element at 0 K, of −2.17 eV for N, in equilibrium with solid Nb₂N from the Materials Project. It would be 3.45 eV on Nb, in the growth that favours each. So those differences aren't site preferences. In a growth in which the host is poorest in N, the P prefers the site of N to that of Nb by 3.80 eV. In a growth in which the host is poorest in Nb, the P prefers the site of N to that of Nb by 1.51 eV. At saturation the heat on N is 2.52 eV, with chemical potentials, counted from the elements at 0 K, of −0.58 eV for P and −1.03 eV for N, in equilibrium with solid NbP from the Materials Project. The higher that is, the less dissolves.", "Relaxing moves the nearest atoms: 6 Nb by 0.11 Å outwards on average. By the cell's stress and the host's bulk modulus, each atom of P would swell the crystal by 10.5 Å³, or 97% of a mean atom's volume. For the fixed cell's strain, 0.11 eV has been taken off its energy there. For so large a misfit, larger cells changed the heats by up to 0.2 eV in our tests. No moment was put on the solute.", "The remaining notes are on the crystal's structure and ground state.", "The crystal lies 6 meV per atom above another structure of this formula, one built by analogy with a form of TaN, in space group P-62m."]}, "run_times": {"this_property": ["Choice of a supercell: 4 s on 16 vCPUs (AMD EPYC).", "r²SCAN single point, 4 runs: from 8 s (2 atoms, 6,912 k-points) to 2.6 min (64 atoms, 3×3×3 k-mesh, spin-polarised) on 4 vCPUs, summing to 3.1 min.", "r²SCAN single point, 3 runs (64 atoms): from 85 s (3×3×3 k-mesh, spin-polarised) to 6.2 min (6×6×6 k-mesh, spin-polarised) on 16 vCPUs (AMD EPYC), summing to 9.5 min.", "r²SCAN relaxation in a fixed cell, 5 runs (64 atoms, 3×3×3 k-mesh): from 44 s (4 steps) to 2.0 min (spin-polarised, 6 steps) on 16 vCPUs, summing to 5.4 min.", "Together these used 4.2 vCPU-hours.", "Its runs, timed or not, include those on the perfect crystal, but not any shared ones behind its elements' energies and its competing phases."]}}